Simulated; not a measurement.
{"formula": "Rb2MnP4O12", "space_group": "P2_1/c", "property": "effective masses", "method": {"name": "r²SCAN+U without spin–orbit coupling or phonons, as the bare bands' conductivity masses, averaged over each edge's carriers at 300 K", "program": "The DFT code and BoltzTraP2 26.3.1"}, "notes": ["A carrier's mass is the harmonic mean over directions.", "The distance to the next band is the least at one k-point, among the states within 0.1 eV of the edge.", "The moments are held in their order, which a real crystal may have lost at 300 K. Another order, even of nearly the same energy, can halve or double a heavy mass.", "Values are capped at 50 mₑ. A heavier mass is only rough, and the interpolation's noise can make it far too light.", "These masses can depend strongly on the U, and with the same U two codes differed by a quarter in one of our tests. Real carriers in such a crystal may hop as small polarons, which are left out.", "Coordinates of k are in the reciprocal axes of the conventional cell.", "The remaining notes are on the crystal's structure and ground state.", "In our tests on oxides of divalent Mn or Ni, the gap in r²SCAN with a U was mostly too narrow, by up to 1.8 eV.", "r²SCAN+U can choose the wrong magnetic order, or give one to a crystal that really has none."], "caution": "Some of these results are doubtful; see the notes after them.", "structure": {"cell": {"a": 7.83, "b": 13.077, "c": 12.321, "beta": 116.11}, "sites": [["Rb", "4e", 0.0614, 0.118, 0.1364], ["Rb", "4e", 0.4335, 0.1366, 0.8393], ["Mn", "4e", 0.244, 0.1498, 0.483], ["P", "4e", 0.0799, 0.5899, 0.9125], ["P", "4e", 0.117, 0.6858, 0.7039], ["P", "4e", 0.4271, 0.6679, 0.3393], ["P", "4e", 0.4462, 0.5676, 0.1283], ["O", "4e", 0.0572, 0.2487, 0.3389], ["O", "4e", 0.0708, 0.0207, 0.382], ["O", "4e", 0.0964, 0.1436, 0.6002], ["O", "4e", 0.1231, 0.5993, 0.6283], ["O", "4e", 0.1709, 0.6523, 0.84], ["O", "4e", 0.2381, 0.6117, 0.0466], ["O", "4e", 0.3027, 0.7455, 0.2326], ["O", "4e", 0.3245, 0.6257, 0.4051], ["O", "4e", 0.382, 0.2163, 0.091], ["O", "4e", 0.4098, 0.1402, 0.3764], ["O", "4e", 0.4551, 0.0435, 0.606], ["O", "4e", 0.4528, 0.5755, 0.2603]], "relaxed_in": "r²SCAN+U (U = 1.7 eV on Mn)", "starting_structure": "a calculated one from the Materials Project"}, "values": {"electron_mass_mₑ": 0.52, "electron_density_of_states_mass_mₑ": 0.52, "effective_density_of_conduction_states_at_300_K_per_cm3": 9.3e+18, "conduction_bottom_at": "Γ", "distance_to_the_next_conduction_band_of_its_spin_eV": 0.79, "hole_mass_mₑ": "over 50", "hole_masses_by_direction_mₑ": {"normal to the ab plane": "over 50", "along a": "over 50", "along b": "over 50"}, "hole_density_of_states_mass_mₑ": 21, "effective_density_of_valence_states_at_300_K_per_cm3": 2.5e+21, "valence_top_at": "near k = (0.2, 0.5, −0.35)", "distance_to_the_next_valence_band_of_its_spin_eV": 0.0}, "ground_state": {"method": "r²SCAN+U", "program": "dft", "energy_above_hull_meV_per_atom": 0, "magnetic_order": "antiferromagnetic", "kind_of_order_is_decided_in_this_method": false}, "notes_on_the_results": {"notes": ["The valence band comes within 0.02 eV of its top at Γ too.", "Holes, whose edge lies at a point near k = (0.2, 0.5, −0.35): 170 mₑ normal to the ab plane, 370 along a and 1500 along b, with a harmonic mean of 330. Their band comes within 0.02 eV of that edge at Γ, where the gap counts as direct. Their density-of-states mass, with all bands and valleys, is 21.4 mₑ. At the edge's own wavevector, the next band of its spin lies 0.01 eV lower. Among the states within 0.1 eV of the edge, that vertical distance falls to zero.", "The remaining notes are on the crystal's structure and ground state.", "The magnetic order is undecided, since the lowest states are too close to rank with confidence.", "The gap depends on the order: in r²SCAN+U and on the same k-points, another state, with a net moment of 2.5 μB per formula unit, has a gap that is 0.08 eV narrower."], "on_the_method": {"known_error": "We have no test on magnets or on bands as narrow as its holes', whose masses depend strongly on the functional and the U, and whose real carriers often hop as small polarons."}}, "run_times": {"this_property": ["r²SCAN+U single point with band energies, 8 runs (76 atoms, 45 k-points, spin-polarised): from 2.2 min (bands at 1 k-point) to 28 min (bands at 160 k-points) on 16 vCPUs, summing to 90 min.", "BoltzTraP2, band interpolation and Boltzmann transport (76 atoms, 12 bands, 302 irreducible k-points): 3 s on 4 vCPUs (AMD EPYC).", "Together these used 24 vCPU-hours."]}}